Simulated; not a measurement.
{"formula": "Y2NiMnO6", "space_group": "P2_1/c", "property": "infrared spectrum", "method": {"name": "r²SCAN+U (U = 2.4 eV on Ni and 1.7 eV on Mn), from the harmonic vibrations at Γ and the Born charges, with those charges from Berry phases, and with the electronic permittivity in HSE06", "program": "dft", "known_error": "In our tests of r²SCAN on 200 measured infrared and Raman lines of 41 crystals, half of the frequencies were within 1.6% and nine in ten within 7%, soft ones worst, but no intensity was compared with a measurement; none of those tests was on a magnet."}, "notes": ["In our tests HSE06's electronic permittivity was 5% below the measured one in MnO, and 7 to 25% below PBEsol+U's in four oxides.", "By symmetry, the optical modes are 12Ag + 12Bg, seen in Raman spectra alone; and 17Au + 16Bu, seen in infrared spectra alone.", "The lines are at their harmonic, transverse frequencies. Stability away from Γ wasn't calculated. Intensities are areas, averaged over directions and for a mole of the formula as it's written. A relative one has the largest as 100, and is null where symmetry forbids the line. Brackets give the direction of the field that is absorbed. Only the main shares of the kinetic energy are given. A line with no motion named may still stretch bonds.", "The remaining notes are on the crystal's structure and ground state.", "In our tests on oxides, the gap in r²SCAN with a U missed measured ones by 0.5 eV on average, and was about as often too wide as too narrow.", "r²SCAN+U can choose the wrong magnetic order, or give one to a crystal that really has none."], "caution": "Some of these results are doubtful; see the notes after them.", "values": {"infrared_active_lines": 33, "strongest_line_cm-1": 460, "its_intensity_km_per_mol": 1168, "total_intensity_km_per_mol": 8807, "highest_polar_longitudinal_frequency_cm-1": 697, "lines": [{"frequency_cm-1": 109, "symmetry": "Au (∥ b)", "relative_intensity": 0, "raman_active": false, "kinetic_energy": "Y 70%, O 16%"}, {"frequency_cm-1": 140, "symmetry": "Bg", "relative_intensity": null, "raman_active": true, "kinetic_energy": "Y 92%"}, {"frequency_cm-1": 145, "symmetry": "Ag", "relative_intensity": null, "raman_active": true, "kinetic_energy": "Y 91%"}, {"frequency_cm-1": 148, "symmetry": "Au (∥ b)", "relative_intensity": 1, "raman_active": false, "kinetic_energy": "Y 72%"}, {"frequency_cm-1": 164, "symmetry": "Bu (⊥ b)", "relative_intensity": 0, "raman_active": false, "kinetic_energy": "Y 66%, Ni 18%"}, {"frequency_cm-1": 173, "symmetry": "Ag", "relative_intensity": null, "raman_active": true, "kinetic_energy": "Y 94%"}, {"frequency_cm-1": 181, "symmetry": "Ag", "relative_intensity": null, "raman_active": true, "kinetic_energy": "Y 81%, O 19%"}, {"frequency_cm-1": 183, "symmetry": "Bu (⊥ b)", "relative_intensity": 5, "raman_active": false, "kinetic_energy": "Ni 43%, O 31%, Mn 24%"}, {"frequency_cm-1": 183, "symmetry": "Au (∥ b)", "relative_intensity": 0, "raman_active": false, "kinetic_energy": "Ni 42%, Y 22%, O 21%"}, {"frequency_cm-1": 190, "symmetry": "Bg", "relative_intensity": null, "raman_active": true, "kinetic_energy": "Y 68%, O 32%"}, {"frequency_cm-1": 194, "symmetry": "Bu (⊥ b)", "relative_intensity": 35, "raman_active": false, "kinetic_energy": "Y 49%, Ni 22%, O 19%"}, {"frequency_cm-1": 200, "symmetry": "Bu (⊥ b)", "relative_intensity": 32, "raman_active": false, "kinetic_energy": "Y 48%, Ni 27%, O 18%"}, {"frequency_cm-1": 210, "symmetry": "Au (∥ b)", "relative_intensity": 1, "raman_active": false, "kinetic_energy": "Ni 70%"}, {"frequency_cm-1": 218, "symmetry": "Bg", "relative_intensity": null, "raman_active": true, "kinetic_energy": "Y 94%"}, {"frequency_cm-1": 229, "symmetry": "Au (∥ b)", "relative_intensity": 9, "raman_active": false, "kinetic_energy": "Ni 44%, Y 31%"}, {"frequency_cm-1": 267, "symmetry": "Bg", "relative_intensity": null, "raman_active": true, "kinetic_energy": "O 80%, Y 20%"}, {"frequency_cm-1": 270, "symmetry": "Au (∥ b)", "relative_intensity": 10, "raman_active": false, "kinetic_energy": "O 50%, Ni 25%, Mn 19%"}, {"frequency_cm-1": 272, "symmetry": "Bu (⊥ b)", "relative_intensity": 47, "raman_active": false, "kinetic_energy": "Ni 56%, O 32%"}, {"frequency_cm-1": 276, "symmetry": "Au (∥ b)", "relative_intensity": 11, "raman_active": false, "kinetic_energy": "O 44%, Mn 24%, Ni 23%"}, {"frequency_cm-1": 279, "symmetry": "Ag", "relative_intensity": null, "raman_active": true, "kinetic_energy": "O 80%, Y 20%"}, {"frequency_cm-1": 292, "symmetry": "Bu (⊥ b)", "relative_intensity": 36, "raman_active": false, "kinetic_energy": "Ni 57%, O 26%, Mn 15%"}, {"frequency_cm-1": 301, "symmetry": "Bu (⊥ b)", "relative_intensity": 0, "raman_active": false, "kinetic_energy": "Ni 30%, O 26%, Y 23%"}, {"frequency_cm-1": 303, "symmetry": "Au (∥ b)", "relative_intensity": 46, "raman_active": false, "kinetic_energy": "Ni 37%, O 28%, Mn 25%"}, {"frequency_cm-1": 310, "symmetry": "Ag", "relative_intensity": null, "raman_active": true, "kinetic_energy": "O 93%"}, {"frequency_cm-1": 312, "symmetry": "Bg", "relative_intensity": null, "raman_active": true, "kinetic_energy": "O 95%"}, {"frequency_cm-1": 326, "symmetry": "Au (∥ b)", "relative_intensity": 0, "raman_active": false, "kinetic_energy": "O 66%, Mn 18%"}, {"frequency_cm-1": 349, "symmetry": "Bg", "relative_intensity": null, "raman_active": true, "kinetic_energy": "O 90%"}, {"frequency_cm-1": 350, "symmetry": "Ag", "relative_intensity": null, "raman_active": true, "kinetic_energy": "O 98%"}, {"frequency_cm-1": 354, "symmetry": "Bu (⊥ b)", "relative_intensity": 0, "raman_active": false, "kinetic_energy": "O 76%, Mn 18%"}, {"frequency_cm-1": 370, "symmetry": "Au (∥ b)", "relative_intensity": 0, "raman_active": false, "kinetic_energy": "O 79%"}, {"frequency_cm-1": 389, "symmetry": "Bu (⊥ b)", "relative_intensity": 7, "raman_active": false, "kinetic_energy": "O 76%, Mn 17%"}, {"frequency_cm-1": 409, "symmetry": "Au (∥ b)", "relative_intensity": 23, "raman_active": false, "kinetic_energy": "O 68%, Mn 24%"}, {"frequency_cm-1": 417, "symmetry": "Bu (⊥ b)", "relative_intensity": 10, "raman_active": false, "kinetic_energy": "O 47%, Mn 42%"}, {"frequency_cm-1": 418, "symmetry": "Bg", "relative_intensity": null, "raman_active": true, "kinetic_energy": "O 95%"}, {"frequency_cm-1": 420, "symmetry": "Ag", "relative_intensity": null, "raman_active": true, "kinetic_energy": "O 96%"}, {"frequency_cm-1": 432, "symmetry": "Au (∥ b)", "relative_intensity": 52, "raman_active": false, "kinetic_energy": "O 58%, Mn 40%"}, {"frequency_cm-1": 444, "symmetry": "Bu (⊥ b)", "relative_intensity": 94, "raman_active": false, "kinetic_energy": "O 67%, Mn 31%"}, {"frequency_cm-1": 460, "symmetry": "Bu (⊥ b)", "relative_intensity": 100, "raman_active": false, "kinetic_energy": "O 66%, Mn 30%"}, {"frequency_cm-1": 467, "symmetry": "Ag", "relative_intensity": null, "raman_active": true, "kinetic_energy": "O 100%"}, {"frequency_cm-1": 483, "symmetry": "Au (∥ b)", "relative_intensity": 46, "raman_active": false, "kinetic_energy": "O 83%"}, {"frequency_cm-1": 486, "symmetry": "Ag", "relative_intensity": null, "raman_active": true, "kinetic_energy": "O 100%"}, {"frequency_cm-1": 490, "symmetry": "Bg", "relative_intensity": null, "raman_active": true, "kinetic_energy": "O 99%", "motion": "stretches Ni–O"}, {"frequency_cm-1": 507, "symmetry": "Bg", "relative_intensity": null, "raman_active": true, "kinetic_energy": "O 99%"}, {"frequency_cm-1": 508, "symmetry": "Au (∥ b)", "relative_intensity": 21, "raman_active": false, "kinetic_energy": "O 88%", "motion": "stretches Ni–O"}, {"frequency_cm-1": 515, "symmetry": "Ag", "relative_intensity": null, "raman_active": true, "kinetic_energy": "O 100%", "motion": "stretches Mn–O and Ni–O"}, {"frequency_cm-1": 521, "symmetry": "Ag", "relative_intensity": null, "raman_active": true, "kinetic_energy": "O 100%", "motion": "stretches Mn–O"}, {"frequency_cm-1": 524, "symmetry": "Bu (⊥ b)", "relative_intensity": 6, "raman_active": false, "kinetic_energy": "O 93%"}, {"frequency_cm-1": 527, "symmetry": "Bu (⊥ b)", "relative_intensity": 0, "raman_active": false, "kinetic_energy": "O 89%", "motion": "stretches Mn–O"}, {"frequency_cm-1": 542, "symmetry": "Au (∥ b)", "relative_intensity": 43, "raman_active": false, "kinetic_energy": "O 93%", "motion": "stretches Mn–O and Ni–O"}, {"frequency_cm-1": 547, "symmetry": "Bg", "relative_intensity": null, "raman_active": true, "kinetic_energy": "O 100%"}, {"frequency_cm-1": 556, "symmetry": "Au (∥ b)", "relative_intensity": 2, "raman_active": false, "kinetic_energy": "O 86%", "motion": "stretches Mn–O"}, {"frequency_cm-1": 564, "symmetry": "Bu (⊥ b)", "relative_intensity": 48, "raman_active": false, "kinetic_energy": "O 92%", "motion": "stretches Mn–O and Ni–O"}, {"frequency_cm-1": 574, "symmetry": "Bu (⊥ b)", "relative_intensity": 65, "raman_active": false, "kinetic_energy": "O 85%", "motion": "stretches Mn–O and Ni–O"}, {"frequency_cm-1": 595, "symmetry": "Au (∥ b)", "relative_intensity": 2, "raman_active": false, "kinetic_energy": "O 73%, Mn 26%", "motion": "stretches Mn–O"}, {"frequency_cm-1": 607, "symmetry": "Bg", "relative_intensity": null, "raman_active": true, "kinetic_energy": "O 99%", "motion": "stretches Ni–O and Mn–O"}, {"frequency_cm-1": 638, "symmetry": "Bg", "relative_intensity": null, "raman_active": true, "kinetic_energy": "O 98%", "motion": "stretches Mn–O and Ni–O"}, {"frequency_cm-1": 645, "symmetry": "Ag", "relative_intensity": null, "raman_active": true, "kinetic_energy": "O 100%", "motion": "stretches Mn–O and Ni–O"}]}, "structure": {"cell": {"a": 5.225, "b": 5.543, "c": 9.104, "beta": 124.6}, "sites": [["Y", "4e", 0.2303, 0.0707, 0.7489], ["Ni", "2a", 0, 0, 0], ["Mn", "2d", 0.5, 0, 0.5], ["O", "4e", 0.1515, 0.1874, 0.4488], ["O", "4e", 0.2613, 0.7084, 0.444], ["O", "4e", 0.3637, 0.035, 0.2582]], "relaxed_in": "r²SCAN+U (U = 2.4 eV on Ni and 1.7 eV on Mn)", "starting_structure": "a calculated one from the Materials Project"}, "ground_state": {"method": "r²SCAN+U", "program": "dft", "energy_above_hull_meV_per_atom": 0, "magnetic_order": "ferromagnetic"}, "notes_on_the_results": {"notes": ["The second strongest line, at 444 cm⁻¹, is 94% as strong as the strongest, so a small error could make them change places.", "The Born charges, as means over directions and each element's atoms, are 3.90 for Y, 2.33 for Ni, 3.99 for Mn and −2.35 for O."]}, "run_times": {"this_property": ["r²SCAN+U finite-difference Γ-point phonons with their ground state (20 atoms, 72 k-points, spin-polarised): 12 min on 16 vCPUs (AMD EPYC).", "r²SCAN+U single point with Berry-phase polarisation, 31 runs (20 atoms, 144 k-points, spin-polarised): 70 s to 2.7 min each on 16 vCPUs, summing to 66 min.", "HSE06 single point (20 atoms, 24 k-points, spin-polarised): 35 s on 16 vCPUs (AMD EPYC).", "HSE06 DFPT permittivity and Born charges with their ground state (20 atoms, 24 k-points, 192-point k-mesh for the field's response in a reduced basis, 18-point k-mesh for the exact exchange in that response, spin-polarised): 64 min on 32 vCPUs (AMD EPYC).", "Together these used 55 vCPU-hours."]}}